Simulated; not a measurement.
{"formula": "Ca7TaSi2N9", "space_group": "P2_1/m", "property": "band gap under pressure", "method": {"name": "r²SCAN, from cells of slightly less and more volume with the shape and atoms relaxed, at 0 K", "program": "dft", "known_error": "In our tests of r²SCAN on nine mostly stiff crystals without moments, the gap's dE/d ln V was on average 1.0 eV from the measured one and its dE/dP 7 meV per GPa, though a soft crystal's error per GPa can be many times that."}, "notes": ["The slopes leave out spin–orbit coupling, which can change them.", "The remaining notes are on the crystal's structure and ground state.", "The gap in r²SCAN is typically 20 to 30% too narrow, by our tests."], "caution": "Some of these results are doubtful; see the notes after them.", "values": {"gap_slope_with_pressure_meV_per_GPa": -2.1, "gap_slope_with_log_volume_eV": 0.23, "least_direct_gap_slope_with_log_volume_eV": 0.23, "hydrostatic_bulk_modulus_GPa": 108}, "structure": {"cell": {"a": 6.024, "b": 9.882, "c": 8.957, "beta": 91.92}, "sites": [["Ca", "2e", 0.091, 0.25, 0.1994], ["Ca", "4f", 0.0683, 0.5775, 0.1694], ["Ca", "4f", 0.2481, 0.0784, 0.505], ["Ca", "4f", 0.4318, 0.5569, 0.8339], ["Ta", "2e", 0.7202, 0.25, 0.4395], ["Si", "2e", 0.3235, 0.25, 0.9378], ["Si", "2e", 0.5415, 0.25, 0.7225], ["N", "2e", 0.2474, 0.25, 0.7407], ["N", "2e", 0.443, 0.25, 0.3331], ["N", "2e", 0.6198, 0.25, 0.9157], ["N", "4f", 0.1158, 0.5987, 0.6572], ["N", "4f", 0.2325, 0.1005, 0.0178], ["N", "4f", 0.3645, 0.6109, 0.371]], "relaxed_in": "r²SCAN", "starting_structure": "a guess, made by putting other elements into another crystal's structure, and relaxing or resizing it with learned potentials"}, "ground_state": {"method": "r²SCAN", "program": "dft", "energy_above_hull_meV_per_atom": 0, "band_gap_eV": 2.54, "band_gap_with_spin_orbit_eV": 2.54, "magnetic_order": "none"}, "notes_on_the_results": {"notes": ["With 2% less and more volume (steps of 0.02 in ln V), and the shape and atoms relaxed, the pressure changes by +2.25 and −2.06 GPa, which is a bulk modulus of 108 GPa. Each 1% of volume changes a by 0.33%, b by 0.33% and c by 0.33%, and the angles too.", "The r²SCAN gap changes by −5 meV when squeezed and by +4 meV when stretched, so dE/d ln V is 0.23 eV and dE/dP is −2.1 meV per GPa.", "The gap stays direct, so the least direct gap has nearly the same slope.", "A slope of under 1 eV in the volume is within the method's error, so even its sign is unsure."]}, "run_times": {"this_property": ["r²SCAN relaxation in a fixed cell, 7 runs (38 atoms, 72 k-points): from 28 s (4 steps) to 74 s (6 steps) on 16 vCPUs, summing to 6.6 min.", "r²SCAN single point with band energies, 3 runs (38 atoms, bands at 72 k-points): from 48 s (20 k-points) to 1.7 min (24 k-points) on 16 vCPUs (Intel Xeon), summing to 3.3 min.", "Together these used 2.6 vCPU-hours."]}}